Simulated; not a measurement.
{"formula": "Ba2ZnAmO6", "space_group": "Fm-3m", "property": "altermagnetism and spin splitting", "method": {"name": "r²SCAN", "program": "dft", "known_error": "Its classing of a given order agreed with a second analysis for all 137 antiferromagnets in our tests, so it is as sure as the calculated order and structure."}, "notes": ["These values belong to the calculated collinear order, which may well not be the real one, and another order would have others.", "The values leave out spin–orbit coupling.", "The remaining notes are on the crystal's structure and ground state.", "Nearly all the compounds of Am from which the hull is built are copies of like elements' compounds, so a missing competing phase is likelier than usual.", "A partly filled 5f shell has several states in r²SCAN, and a calculation can end in one that is up to 0.1 eV per atom above the lowest, with another gap and another ranking of the magnetic orders. In our tests against measurement, r²SCAN bound trivalent americium too weakly, by about 0.8 eV for each Am atom, and tetravalent by 0.4. So it can make americium divalent where it really isn't.", "The moments on americium are the spins alone, without the orbital moment, which opposes the spin and is usually as large or larger. The real moments on americium, and their order, may be quite different, or they may vanish.", "r²SCAN puts the filled 5f levels of americium too high and the empty ones too low, so the real gap may be much wider than r²SCAN's, as it was by 1.5 to 2 eV in our tests of three dioxides.", "r²SCAN can choose the wrong magnetic order, or give one to a crystal that really has none."], "caution": "The crystal's structure or ground state is in some doubt; see the notes after the results.", "structure": {"cell": {"a": 8.342}, "sites": [["Ba", "8c", 0.25, 0.25, 0.25], ["Zn", "4a", 0, 0, 0], ["Am", "4b", 0.5, 0.5, 0.5], ["O", "24e", 0.2523, 0, 0]], "relaxed_in": "r²SCAN", "starting_structure": "a guess, made by putting other elements into another crystal's structure, with its cell estimated from like compounds, by learned potentials and a fit to DFT's volumes"}, "values": {"is_altermagnet": false, "largest_spin_moment_within_a_sphere_μB": 3.24}, "ground_state": {"method": "r²SCAN", "program": "dft", "energy_above_hull_meV_per_atom": 0, "magnetic_order": "antiferromagnetic"}, "notes_on_the_results": {"notes": ["In the calculated order, spins are opposed in 2/3 of the Am–Am pairs at 5.90 Å and in none at 8.34 Å. The real crystal's pattern can be another.", "It isn't an altermagnet, since a translation takes one spin's atoms to the other's, which makes the two spins' bands the same at every k-point. None of the orders that were searched is one.", "The remaining notes are on the crystal's structure and ground state.", "A distortion to a lower symmetry strains the crystal by up to 0.4% and shifts atoms by up to 0.08 Å, which is averaged out in the structure that is given."]}}